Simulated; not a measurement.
{"formula": "RbAsH2", "space_group": "Pmmn", "property": "band gap", "method": {"name": "HSE06, without phonons or spin–orbit coupling, but for the values that name the coupling", "program": "dft", "known_error": "In our tests on 150 semiconductors to which it gave 1 to 4 eV, HSE06 missed the measured gap by 0.3 eV on average, and was up to about 1 eV too narrow in ionic ones."}, "values": {"band_gap_eV": 2.43, "gap_type": "direct", "valence_top_at": "Γ", "conduction_bottom_at": "Γ", "least_direct_gap_eV": 2.43, "band_gap_with_spin_orbit_eV": 2.43}, "structure": {"origin_choice": 2, "cell": {"a": 4.634, "b": 5.719, "c": 7.408}, "sites": [["Rb", "2a", 0.25, 0.25, 0.2458], ["As", "2a", 0.25, 0.25, 0.7665], ["H", "4f", 0.0138, 0.25, 0.6232]], "relaxed_in": "r²SCAN", "starting_structure": "a calculated one from the Alexandria database"}, "ground_state": {"method": "r²SCAN", "program": "dft", "energy_above_hull_meV_per_atom": 0, "band_gap_eV": 2.04, "magnetic_order": "none"}, "notes_on_the_results": {"notes": ["Spin–orbit coupling doesn't change the gap in r²SCAN on this structure, and so is taken not to change HSE06's."]}, "run_times": {"this_property": ["HSE06 single point with band energies (8 atoms, 54 k-points, bands at 4 k-points): 6 s on 16 vCPUs (AMD EPYC).", "r²SCAN+SOC single point with band energies (8 atoms, 54 k-points, with a search for the band edges over many further k-points): 5 s on 16 vCPUs (Intel Xeon).", "Together these used 2.9 vCPU-minutes.", "Of these, the runs added for a study of the band edges with spin–orbit coupling (methods run: r²SCAN+SOC) used 80 vCPU-seconds.", "A calculation may also rest on runs that weren't added for it."]}}